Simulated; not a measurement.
{"material": "bilayer Ta₂PdSe₆", "family": "van der Waals bilayers", "design": {"layer": "Ta2PdSe6"}, "joint": "bilayer Ta₂PdSe₆", "method": "Two layers in vacuum, at 0 K, with their atoms and lattice relaxed in r²SCAN+rVV10 (PAW, 500 eV, and 700 eV for the lattice). They are also pressed up to 1.2 Å closer and relaxed again, and the lower minimum is kept. Stiffnesses are those between the layers' centres of mass, with each plane of atoms free to move as a whole, and that for shear is the mean of two directions. The parted layers keep the joint's lattice. Where a crystal has two unlike gaps that alternate, only one is calculated. Band gaps are found on a k-mesh, where any spin–orbit shift is r²SCAN's, and any shift to HSE06 is interpolated from a mesh that may be coarser. Energies and forces have no spin–orbit coupling or dipole correction. No other stacking, magnetic order or charge-density wave is sought.", "check_against_measurements": {"summary": "Against the shear modes of few-layer graphene, hBN and 18 stacks of chalcogenides, measured by Raman scattering or pump and probe, the mean shear stiffness was 38% off in a change between two of them, and it met the check's bar only without Bi₂Te₃ (Zhao et al., 2014), which had been set aside beforehand. It was too low in every case, and by 26 to 62% in the tellurides, among them MnBi₂Te₄ (Bartram et al., 2022), the only magnet or ternary, and one crystal's softer direction was threefold off (Froehlicher et al., 2017). Against breathing modes the normal stiffness was too low in 17 of 20 crystals, and most of its error is from Bi₂Te₃ and MnBi₂Te₄, whose measurements others contradict. The gap was 0.15 Å wider on average than 26 bulk crystals' (Crystallography Open Database), or 0.08 Å without the four whose outermost atoms are pnictogens. The work of separation missed its bar, and at 0.19 J/m² off in a change did no better than predicting none.", "properties": {"shear stiffness": {"bar": "met", "least_change_taken_as_resolved": "40%"}, "normal stiffness": {"bar": "missed, with an error in a change of 76% on all 20 crystals, against a bar of 28%, and 104% for predicting no change", "least_change_taken_as_resolved": "80%"}, "gap between the layers": {"bar": "missed, with an error in a change of 0.33 Å, against a bar of 0.15, and 0.64 for predicting no change", "least_change_taken_as_resolved": "0.35 Å"}}, "failed": {"work of separation": "an error in a change of 0.19 J/m², against a bar of 0.10 and 0.19 for predicting no change"}}, "start": "The layers began as they lie in a library's structure of the crystal, which a learned potential had relaxed. Their gap began at 2.72 Å. Once relaxed, they were pressed 1.2 Å closer and relaxed again, which led to the same energy, within 0.002 J/m².", "spins": "The calculation has no spin polarisation.", "k_mesh": [16, 6], "values": {"normal_stiffness_GPa_per_nm": 60.2, "breathing_mode_per_cm": 26.6, "breathing_mode_share_of_rigid_motion": 0.98, "shear_stiffness_GPa_per_nm": 21.9, "shear_modes_per_cm": [15.1, 16.5], "gap_between_outermost_nuclei_angstrom": 2.393, "nearest_atoms": "Se–Se", "nearest_distance_angstrom": 3.56, "work_of_separation_J_per_m2": 0.339, "rigid_pull_angstrom_and_J_per_m2": [[-0.3625, 0.058], [-0.1825, 0.0124], [-0.0025, 0.0], [0.1775, 0.0084], [0.3575, 0.0287], [0.5375, 0.0551], [0.7175, 0.0836], [0.8975, 0.1118], [1.0775, 0.1384]], "one_layer_as_it_lies_in_the_joint": {"method": "r²SCAN+rVV10 without spin–orbit coupling", "band_gap_eV": 0}, "bilayer": {"method": "r²SCAN+rVV10 without spin–orbit coupling", "band_gap_eV": 0}}, "structure_before_relaxing": {"lattice_angstrom": [[3.4466, 0.0, 0.0], [-1.7233, 9.5568, 0.0], [0.0, 0.0, 25.92]], "symbols": ["Ta", "Se", "Se", "Se", "Ta", "Pd", "Se", "Se", "Se", "Ta", "Se", "Se", "Se", "Ta", "Pd", "Se", "Se", "Se"], "positions_angstrom": [[0.0, 3.879, 10.118], [1.723, 2.556, 11.601], [1.723, 3.081, 8.296], [1.723, 5.665, 11.059], [1.723, 7.711, 9.213], [1.723, 1.017, 9.665], [0.0, 5.926, 8.271], [0.0, 9.035, 7.729], [0.0, 8.51, 11.034], [1.723, 4.896, 16.707], [0.0, 3.573, 18.191], [0.0, 4.098, 14.886], [0.0, 6.682, 17.649], [0.0, 8.729, 15.802], [0.0, 2.034, 16.255], [1.723, 6.943, 14.861], [0.0, 0.496, 14.319], [1.723, 9.527, 17.624]], "layer": [0, 0, 0, 0, 0, 0, 0, 0, 0, 1, 1, 1, 1, 1, 1, 1, 1, 1]}, "structure": {"lattice_angstrom": [[3.3844, 0.0, 0.0], [-1.6922, 9.5232, 0.0], [0.0, 0.0, 25.92]], "symbols": ["Ta", "Se", "Se", "Se", "Ta", "Pd", "Se", "Se", "Se", "Ta", "Se", "Se", "Se", "Ta", "Pd", "Se", "Se", "Se"], "positions_angstrom": [[0.0, 3.84, 10.284], [1.692, 2.532, 11.765], [1.692, 3.028, 8.468], [1.692, 5.621, 11.206], [1.692, 7.681, 9.39], [1.692, 0.997, 9.851], [0.0, 5.898, 8.473], [0.0, 9.006, 7.918], [0.0, 8.476, 11.214], [1.692, 4.883, 16.533], [0.0, 3.557, 18.005], [0.0, 4.087, 14.708], [0.0, 6.666, 17.449], [0.0, 8.723, 15.639], [0.0, 2.044, 16.072], [1.692, 6.943, 14.717], [0.0, 0.509, 14.158], [1.692, 9.535, 17.454]], "layer": [0, 0, 0, 0, 0, 0, 0, 0, 0, 1, 1, 1, 1, 1, 1, 1, 1, 1]}, "run_times": ["r²SCAN+rVV10 relaxation of the lattice in the DFT code, 2 runs (18 atoms): 354 to 521 s each on 16 vCPUs (AMD EPYC).", "r²SCAN+rVV10 relaxation, 3 runs (9 to 18 atoms): 25 to 181 s each on 16 vCPUs (AMD EPYC, Intel Xeon).", "r²SCAN+rVV10 single points, 12 runs (18 atoms): 44 to 1,231 s each on 16 vCPUs (AMD EPYC, Intel Xeon).", "r²SCAN+rVV10 band edges, 2 runs (9 to 18 atoms): 21 to 52 s each on 16 vCPUs (AMD EPYC, Intel Xeon)."]}